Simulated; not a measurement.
{"formula": "KNaLaNbO5", "space_group": "P4/nmm", "property": "point defect", "of": {"defect": "Ba on K's site"}, "method": {"name": "r²SCAN supercell at one k-point, searched from several starting structures in PBEsol, relaxed in VASP, given its energies by single points in our DFT code, corrected for its size, and set against HSE06's band edges", "program": "VASP 6.6.1 for the supercells' structures, with our DFT code for their energies, our DFT code for the band edges and the permittivity, and pydefect 0.10.1 for the correction", "known_error": "Twenty donors' levels were 0.15 eV from measured ones on average, but the seven deeper than 0.1 eV were 0.4 off and the worst 1.4; formation energies were 0.5 eV off for Schottky and Frenkel pairs, nearly all in halides, and a like calculation of neutral oxygen vacancies was 0.8 eV off. All those tests but the oxygen vacancies' had VASP's energies for the supercells, and not our DFT code's. The cells weren't relaxed again in our DFT code, which would usually change the energies only slightly. A capture's relaxation and emission peak are more sensitive to that."}, "notes": ["Charges from +1 to −1 were calculated, in a supercell of 72 atoms whose images lie 11.6 Å apart. There, at one mean-value k-point, away from Γ, VASP relaxed twelve defect structures with PBEsol, and then, with r²SCAN, the best at each charge that the defect held. A relaxation stops, often at its first step in the second functional, once it is predicted to gain under 4 meV more in the first or 8 meV in the second, and that gain is counted. One that runs out of steps may have up to 50 meV left. The size correction (after Kumagai and Oba) uses a static permittivity of 13.7 to 13.9 by axis.", "Only the nearest neighbours are listed, so longer bonds may be left out. In such a compound of Nb, HSE06's gap may be too wide as well as too narrow, and the levels' depths err with it. The edges' error also passes into the formation energies of charged states, and of those with a shallow or localised carrier.", "The remaining notes are on the crystal's structure and ground state.", "In a wide-gap oxide of Ti, V, Nb, Ta, Mo or W, the gap in r²SCAN is typically 0 to 15% below the measured edge of absorption, by our tests."], "values": {"host_band_gap_eV": 5.07, "stable_charges": [1, 0], "further_charges_may_be_stable": true, "transition_levels": [{"charges": "+1/0", "above_valence_band_eV": 4.26, "below_conduction_band_eV": 0.8, "kind": "electron localised at the defect"}], "formation_energy_with_fermi_level_at_valence_band_top_eV": {"+1": -3.68, "0": 0.59}, "formation_energy_with_fermi_level_in_mid_gap_eV": -1.14, "growth_for_these_energies": {"favours_the_defect": "most", "chemical_potentials_from_elements_at_0_K_eV": {"Ba": -1.03, "K": -0.12}, "in_equilibrium_with": ["solid Na₃NbO₄ from the Materials Project", "solid La₂O₃ from the Materials Project", "solid NaNbO₂ from the Materials Project", "solid NaBa₅Nb₄O₁₅ (structure by analogy)", "solid NaBa₃NbO₆ from the Materials Project"]}, "unpaired_electrons": {"+1": 0, "0": 1}, "capture_of_a_carrier": {"charge_before": 0, "captures": "hole", "zero_phonon_line_eV": 4.26, "relaxation_energy_eV": 1.14, "mean_phonon_energy_meV": 69, "huang_rhys_factor": 16.5, "classical_barrier_to_nonradiative_capture_eV": 2.15, "emission_peak_if_radiative_eV": 3.13, "emission_width_at_300_K_eV": 0.71}}, "structure": {"origin_choice": 2, "cell": {"a": 5.796, "c": 8.271}, "sites": [["K", "2a", 0.75, 0.25, 0], ["Na", "2c", 0.25, 0.25, 0.2413], ["La", "2b", 0.75, 0.25, 0.5], ["Nb", "2c", 0.25, 0.25, 0.747], ["O", "2c", 0.25, 0.25, 0.9686], ["O", "8j", 0.0216, 0.0216, 0.6762]], "relaxed_in": "r²SCAN", "starting_structure": "a measured one from the Crystallography Open Database"}, "ground_state": {"method": "r²SCAN", "program": "our DFT code", "energy_above_hull_meV_per_atom": 0, "magnetic_order": "none"}, "notes_on_the_results": {"notes": ["Aligned by the mean electrostatic potential, HSE06's valence-band top lies 0.71 eV below r²SCAN's, and its conduction-band bottom 0.31 eV above r²SCAN's, whose gap is 4.05 eV with the supercell's settings. Unless it is said below, a deep level stays put while those edges move, so its depth changes by that edge's shift.", "The formation energies and levels are from single points in our DFT code with r²SCAN, at the same k-point, on the structures that VASP relaxed: the perfect cell's and the defect's at charges of +1, 0 and −1, and also as the trapped electron distorts it. The elements' energies are our DFT code's too, as the chemical potentials are. The structures, the spins, the orbitals that decide which states count and the relaxation that follows a capture are VASP's. So are r²SCAN's own gap and band edges above, and the energy by which the perfect crystal traps a carrier, which therefore compares only roughly with the energies here.", "At the level (+1/0) the electron is localised on a single Nb (one with 5 O neighbours). Its energy is taken from the orbital that it fills, in the distorted cell with that orbital empty, since r²SCAN would spread it out, and moves with the conduction-band bottom from r²SCAN to HSE06. It isn't known whether the defect can turn negative, since no starting structure put a second electron into the first one's distortion.", "At a charge of +1, it has 12 O at 2.79 to 3.55 Å and 4 Na at 3.48 to 3.67 Å, where K had 12 O at 2.91 to 3.38 Å and 4 Na at 3.52 Å. At a charge of 0 the defect has the localised electron. 76% of its orbital is on one Nb. The Nb's 5 bonds to O, of 1.87 to 1.98 Å, lengthen by between 0.00 and 0.09 Å.", "At a charge of 0 the defect can capture a hole from the valence-band top, which frees 4.26 eV. The atoms then move, by 2.5 amu^½ Å in mass-weighted distance, and give 1.14 eV to phonons, so the emission peaks at 3.13 eV. Of that relaxation, 0.41 eV is the correction for the cell's size, mostly for the ions' polarisation beyond it. The motion and its forces are only those within the cell. By the forces that set off that motion, the phonons' mean energy is 69 meV, and so the Huang–Rhys factor is 17. That makes the band 0.66 eV wide at half its height in the cold, and 0.71 eV at 300 K. The two states' parabolas cross 2.2 eV up, which is the classical barrier to capture without light. Any error in HSE06's gap passes into these energies. Stiff modes rule the phonons' mean energy, so the Huang–Rhys factor is a lower bound. The hole is taken from its band's edge, though by this method it first traps itself in this crystal, by 0.96 eV, which would lower the zero-phonon line by as much. In our tests in GaN, this method's emission peaks were 0.15 to 0.9 eV too low.", "Much of the conduction-band bottom lies on La, whose 4f levels r²SCAN misplaces, so the defect's levels are less sure than usual. Not every starting structure settled in the search for a distortion that traps an electron at a charge of +1, so a lower state at a charge of 0 may have been missed. At a charge of −1 the extra electrons spread widely from each of the search's usual starting structures that settled in PBEsol, whose conduction band lies too low. So four distorted starting structures were relaxed again at a k-point where that band lies 0.20 eV higher. The lowest structure that kept those electrons localised gave no such state back at the usual k-point, with its atoms held. A DX centre isn't ruled out.", "By this method an electron also traps itself in the perfect crystal, by 0.66 eV, so no more than the rest of its depth binds it to the defect.", "O₂ is taken as no richer than at 1000 K and 1 bar, and all else is at 0 K. With the Fermi level less than 3.68 eV above the valence-band top its energy is below zero, so it would form until it had pushed the Fermi level back."]}, "run_times": {"this_property": ["Our DFT code, r²SCAN single point, 6 runs: from 7 s (18 atoms, 36 k-points) to 2.5 min (72 atoms, 1 k-point, spin-polarised) on 4 vCPUs (Intel Xeon), summing to 7.1 min.", "Our DFT code, HSE06 single point (18 atoms, 32 k-points): 42 s on 16 vCPUs (AMD EPYC).", "Our DFT code, r²SCAN single point with band energies (18 atoms, 64 k-points, bands at 4 k-points): 12 s on 4 vCPUs (AMD EPYC).", "Our DFT code, r²SCAN DFPT Γ-point phonons, permittivity and Born charges with their ground state (18 atoms, 36 k-points, further k-points of its own for the field's response): 37 s on 16 vCPUs (AMD EPYC).", "pydefect, finite-size charge corrections, 24 runs: 2 to 3 s each on 4 vCPUs, summing to 63 s.", "Our DFT code, r²SCAN single point with band energies (18 atoms, 64 k-points, bands at 14 k-points): 20 s on 4 vCPUs (Intel Xeon).", "Its runs, timed or not, include those on the perfect crystal, and any on an element, but not those behind its hull of competing phases."]}}